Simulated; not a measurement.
{"formula": "PaOSBr", "space_group": "R3m", "property": "relaxed structure and formation energy", "method": {"name": "r²SCAN+rVV10", "program": "dft", "known_error": "On compounds of Pa to Cm in our tests, with or without rVV10, it missed over 50 measured formation enthalpies by 0.07 to 0.08 eV per atom and 147 volumes by 2.2% on average. Its competing phases and elements may have used any of our builds. Put on one zero, their energies agreed within 0.13 meV per atom in nine of ten, but about one magnetic run in fifty ended in another state."}, "notes": ["A learned potential took the relaxation's first steps, and DFT finished it. No distortion of lower symmetry was looked for, except any that an order of spins or orbitals brings, so the crystal may be unstable against one.", "The values with spin–orbit coupling rest on a further run, with no atom moved. All the others leave it out. With Pa to Cm we haven't tested the coupling's effect on the formation energy against measurement, and it can differ much between functionals and between programs.", "The hull is built from a list of measured and predicted phases of these elements, in the same method. Most of those were relaxed by a learned potential and then loosely by DFT, which in a few left the potential's cell as it was.", "In our tests the cohesive energies of Th to Cm missed by up to 1 eV per atom.", "Our list of phases has no other structure of this formula, so none was compared.", "Few compounds of Pa have been made, so a missing competing phase is likelier than usual.", "Protactinium has no stable isotope, so this crystal is radioactive.", "Where empty 5f levels set the gap, that in r²SCAN+rVV10 can be far narrower than a hybrid functional's, and we haven't tested it against measurement.", "With spin–orbit coupling a gap in r²SCAN+rVV10 is usually too narrow, so it needn't be nearer the real one than the gap without."], "structure": {"cell": {"a": 3.829, "c": 20.625}, "sites": [["Pa", "3a", 0, 0, 0], ["O", "3a", 0, 0, 0.3235], ["S", "3a", 0, 0, 0.7462], ["Br", "3a", 0, 0, 0.5598]], "relaxed_in": "r²SCAN+rVV10", "before_relaxation": {"source": "a calculated one from the Alexandria database", "space_group": "R3m", "cell": {"a": 3.853, "c": 22.751}, "sites": [["Pa", "3a", 0, 0, 0], ["O", "3a", 0, 0, 0.3243], ["S", "3a", 0, 0, 0.7386], ["Br", "3a", 0, 0, 0.5688]]}}, "values": {"formation_energy_eV_per_atom": -2.488, "energy_above_hull_meV_per_atom": 4, "cohesive_energy_eV_per_atom": 6.06, "band_gap_eV": 1.79, "gap_is_direct": false, "least_direct_gap_eV": 1.94, "density_g_per_cm3": 6.83, "volume_Å3_per_atom": 21.82, "magnetic_order": "none", "formation_energy_with_spin_orbit_eV_per_atom": -2.505, "band_gap_with_spin_orbit_eV": 1.41, "least_direct_gap_with_spin_orbit_eV": 1.58, "dimensions_of_bonding": 2, "is_polar": true, "nearest_neighbours_Å": {"Pa–O": 2.22, "Pa–S": 2.75, "O–Br": 2.98}, "neighbours": {"Pa": "3 O at 2.22 Å, 3 S at 2.75 Å and 3 Br at 3.12 Å", "O": "3 Pa at 2.22 Å", "S": "3 Pa at 2.75 Å", "Br": "3 O at 2.98 Å and 3 Pa at 3.12 Å"}, "shortest_distances_of_other_pairs_Å": {"Pa–Pa": 3.83}, "lowest_mixture_of_other_formulas": [{"formula": "PaO2Br", "space_group": "Cmcm", "share_of_atoms": 0.4, "formation_energy_eV_per_atom": -3.254, "structure_is_by_analogy": true}, {"formula": "Pa2S5", "space_group": "C2/c", "share_of_atoms": 0.35, "formation_energy_eV_per_atom": -1.776, "structure_is_from": "Alexandria"}, {"formula": "PaOBr3", "space_group": "C2/m", "share_of_atoms": 0.25, "formation_energy_eV_per_atom": -2.273, "structure_is_from": "the Materials Project"}], "energy_above_that_mixture_meV_per_atom": 4}, "notes_on_the_results": {"notes": ["Through its 3 O, 3 S and 3 Br, Pa shares faces with 6 Pa.", "The strongest bonds, judged by their lengths, form layers, and the shortest contact between those is S–Br at 3.75 Å.", "The formation energy is relative to tetragonal Pa, O₂ molecules, orthorhombic S₈ and solid Br₂.", "No moments survive from a start with parallel spins.", "The band gap is indirect, from Γ to a point near k = (0.33, 0.35, 0.25). The least direct gap lies at a point near k = (0.09, 0.09, 0). Here k is in the reciprocal axes of the conventional cell."]}, "run_times": {"relaxation_and_ground_state": ["The learned potential PET-MAD, first guess at the structure, which DFT may not use (4 atoms): 17 s on 4 vCPUs (AMD EPYC).", "r²SCAN+rVV10 single point, 2 runs (4 atoms): 5 s (75 k-points) and 8 s (108 k-points, spin-polarised) on 4 vCPUs (Intel Xeon).", "r²SCAN+rVV10 relaxation, 2 runs (4 atoms): 13 s (108 k-points, 7 steps) and 18 s (500 k-points, 3 steps) on 4 vCPUs (Intel Xeon).", "r²SCAN+rVV10 single point with band energies, 3 runs (4 atoms, 108 k-points): from 8 s (bands at 30 k-points) to 11 s (bands at 81 k-points) on 4 vCPUs (Intel Xeon), summing to 29 s.", "r²SCAN+rVV10+SOC single point with band energies (4 atoms, 75 k-points, bands at 11 k-points): 8 s on 4 vCPUs (Intel Xeon).", "r²SCAN+rVV10+SOC single point with band energies (4 atoms, 75 k-points, with a search for the band edges over many further k-points): 5 s on 16 vCPUs (Intel Xeon).", "Together these used 7.9 vCPU-minutes."]}}